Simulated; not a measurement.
{"formula": "Y2Ti2O7", "space_group": "Fd-3m", "property": "vacancy", "of": {"defect": "Y vacancy", "charge": 0}, "method": {"name": "r²SCAN supercell, relaxed in a fixed cell", "program": "dft", "known_error": "In 25 pure metals the vacancy's energy was 0.3 eV from the measured one on average and up to 1.1 eV off, and five vacancies other than O's in compounds with a gap were 0.2 to 1.1 eV too low; no alloy or metallic compound was checked, and of magnetic compounds only two oxides, whose O vacancies were 0.3 and 0.9 eV too high."}, "notes": ["It is in a supercell of 88 atoms that repeats every 10.1 Å.", "In the compound the chemical potential of Y is at most its element's, and wherever it is lower, the vacancy costs less by as much.", "Only the neutral defect was calculated, though in a crystal with a gap a charged one may cost less.", "The remaining notes are on the crystal's structure and ground state.", "A real form can lie above another if it is made at high pressure or temperature. DFT can also misrank two forms, as r²SCAN puts rutile above anatase, and hcp Co above bcc.", "In a wide-gap oxide of Ti, V, Nb, Ta, Mo or W, the gap in r²SCAN is typically 0 to 15% below the measured edge of absorption, by our tests."], "caution": "Some of these results are doubtful; see the notes after them.", "structure": {"origin_choice": 2, "cell": {"a": 10.095}, "sites": [["Y", "16c", 0, 0, 0], ["Ti", "16d", 0.5, 0.5, 0.5], ["O", "8a", 0.125, 0.125, 0.125], ["O", "48f", 0.4204, 0.125, 0.125]], "relaxed_in": "r²SCAN", "starting_structure": "a measured one from the Crystallography Open Database"}, "values": {"formation_energy_with_its_atom_put_in_its_element_eV": 12.7, "the_same_with_no_atom_moved_eV": 15.55, "element_as": "hcp Y (space group P6_3/mmc, ferromagnetic in r²SCAN, unlike the real metal; the moments lower that metal by about 40 meV per Y atom)", "change_of_net_moment_muB": 1.0}, "ground_state": {"method": "r²SCAN", "program": "dft", "energy_above_hull_meV_per_atom": 9, "magnetic_order": "none"}, "notes_on_the_results": {"notes": ["Relaxing moves the nearest atoms: 8 O by between 0.77 Å inwards and 0.26 Å outwards. That counts only the distance from the site, and the whole move is up to 1.43 Å. The distances that shorten by 0.4 Å or more, to under 3.6 Å, are 1 O–O from 2.61 to 1.32 Å, 1 O–Y from 4.07 to 3.27 Å, 1 O–Ti from 3.78 to 3.24 Å, 1 O–Ti from 4.35 to 3.26 Å, 1 O–O from 3.60 to 2.87 Å, 1 O–O from 4.22 to 3.16 Å and 1 more, which may include new bonds.", "The crystal's gap in r²SCAN is 3.28 eV, and the vacancy leaves 1.0 empty states in it, about 1.3 eV above the valence band.", "Many real oxides, nitrides and halides trap a hole on one or two anions beside a cation's vacancy, and a functional without exact exchange tends to spread it. So such a vacancy's empty levels may lie much deeper in the gap, and nothing here shows that it is a shallow acceptor.", "A learned potential (PET-OMat) gave DFT its first guess. It also pushed the atoms around this vacancy to look for other minima, and the lowest that it reached in that way led DFT to the form that counts. Such a search can miss a still lower one. Three further starting structures for DFT had a new bond between two of the vacancy's anions. Those gave no clearly lower form. Also relaxed: the same site from a starting structure with bonded anions, 0.16 eV higher (its largest move is O's 0.70 Å and its shortest new contact is O–O at 1.32 Å); the same site from a starting structure with bonded anions, 0.63 eV higher (its largest move is O's 1.57 Å and its shortest new contact is O–O at 1.34 Å); the same site from its first guess, 1.02 eV higher (its largest move is O's 0.26 Å); the same site from a starting structure with bonded anions, 1.68 eV higher.", "The remaining notes are on the crystal's structure and ground state.", "The crystal lies 9 meV per atom above another structure of this formula, one built by analogy with a form of Nd₂Ti₂O₇, in space group P2_1."]}, "run_times": {"this_property": ["The learned potential PET-OMat, relaxations of a supercell with a vacancy (87 atoms, 1 defect position): 89 s on 16 vCPUs (AMD EPYC).", "r²SCAN relaxation in a fixed cell, 11 runs (2×2×2 k-mesh): from 23 s (87 atoms, 5 steps) to 1.8 min (87 atoms, spin-polarised, 8 steps) on 16 vCPUs (AMD EPYC), summing to 12 min.", "r²SCAN single point, 13 runs: from 34 s (87 atoms, 2×2×2 k-mesh, spin-polarised) to 2.6 min (87 atoms, 3×3×3 k-mesh, spin-polarised) on 16 vCPUs, summing to 13 min.", "r²SCAN single point, 2 runs (22 atoms): 7 s (32 k-points) and 10 s (108 k-points) on 4 vCPUs (AMD EPYC).", "Together these used 7.1 vCPU-hours.", "Its runs, timed or not, include those on the perfect crystal, but not any shared ones behind its element's energy."]}}